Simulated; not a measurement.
{"formula": "Sr2MgMoO6", "space_group": "C2/m", "property": "phonon spectrum", "method": {"name": "harmonic phonons by finite displacements in r²SCAN", "program": "Our DFT code for the forces and phonopy 4.13 for the interpolation, with our own scripts for the force constants and sums", "known_error": "In our tests of r²SCAN, 11 of 136 crystals with a measured structure had an imaginary mode, and in 7 crystals whose lowest mode was at 20i to 73i cm⁻¹, VASP's lay within 9 cm⁻¹ of it."}, "notes": ["The force constants are from frozen waves at 6 distinct wavevectors, on a superlattice that is at least 11 Å across.", "The LO–TO splitting is from Born charges and ε∞ found by perturbation theory in our DFT code with r²SCAN.", "The zone's boundary is listed only where a wave doubles the cell.", "A negative frequency is an imaginary one.", "Wavevectors q are in the reciprocal axes of the conventional cell.", "The remaining notes are on the crystal's structure and ground state.", "A measured crystal that otherwise matches it is reported with a distortion to a lower symmetry, which the calculated one lacks.", "The gap in r²SCAN is typically 20 to 30% too narrow, by our tests."], "caution": "Some of these results are doubtful; see the notes after them.", "structure": {"cell": {"a": 9.658, "b": 5.576, "c": 5.609, "beta": 125.44}, "sites": [["Sr", "4i", 0.2502, 0, 0.7479], ["Mg", "2a", 0, 0, 0], ["Mo", "2d", 0, 0.5, 0.5], ["O", "4i", 0.2593, 0, 0.2112], ["O", "8j", 0.025, 0.2582, 0.2849]], "relaxed_in": "r²SCAN", "starting_structure": "a calculated one from the Alexandria database"}, "values": {"has_imaginary_modes": true, "most_imaginary_frequency_cm-1": -27, "most_imaginary_at": "q = (1, 0, 0)", "highest_frequency_cm-1": 823, "optical_frequencies_at_gamma_cm-1": [35, 51, 131, 131, 133, 135, 139, 161, 168, 227, 242, 275, 307, 309, 313, 380, 384, 386, 441, 450, 456, 563, 565, 621, 625, 634, 823], "frequencies_at_zone_boundary_cm-1": {"q = (1, 0, 0)": [-27, 87, 89, 104, 117, 131, 147, 159, 163, 180, 235, 238, 272, 272, 279, 311, 319, 320, 384, 403, 427, 437, 474, 478, 572, 619, 630, 656, 727, 805], "q = (1, 0, 1/2)": [72, 92, 93, 101, 116, 122, 139, 146, 172, 173, 184, 214, 219, 293, 294, 341, 353, 354, 357, 381, 414, 427, 465, 497, 553, 556, 627, 627, 780, 817], "q = (0, 0, 1/2)": [74, 85, 97, 104, 112, 121, 144, 153, 168, 176, 190, 208, 211, 270, 318, 341, 348, 359, 362, 375, 414, 424, 462, 499, 549, 562, 623, 632, 779, 817], "q = (1/2, 1/2, 1/2)": [74, 89, 93, 97, 103, 116, 148, 151, 179, 180, 246, 248, 255, 258, 279, 310, 317, 326, 392, 395, 430, 430, 476, 477, 576, 623, 624, 653, 728, 804], "q = (1/2, 1/2, 0)": [77, 91, 99, 103, 115, 131, 148, 156, 168, 183, 208, 212, 230, 277, 295, 342, 347, 353, 369, 383, 418, 431, 450, 488, 554, 558, 627, 633, 779, 815]}, "dispersion_cm-1": {"(ζ, 0, 0)": {"ζ = 0": [0, 0, 0, 35, 51, 131, 131, 133, 135, 161, 168, 175, 227, 242, 279, 307, 313, 380, 382, 385, 441, 450, 456, 467, 563, 565, 621, 634, 767, 823], "ζ = 1/2*": [-43, 67, 101, 111, 114, 116, 135, 138, 146, 159, 190, 217, 245, 263, 285, 316, 325, 337, 381, 386, 438, 452, 464, 471, 564, 593, 618, 628, 755, 819], "ζ = 1": [-27, 87, 89, 104, 117, 131, 147, 159, 163, 180, 235, 238, 272, 272, 279, 311, 319, 320, 384, 403, 427, 437, 474, 478, 572, 619, 630, 656, 727, 805]}, "(0, ζ, 0)": {"ζ = 0": [0, 0, 0, 35, 51, 131, 133, 135, 139, 161, 168, 172, 227, 246, 275, 309, 313, 380, 384, 386, 441, 450, 456, 462, 563, 565, 625, 634, 763, 823], "ζ = 1/2*": [68, 84, 97, 109, 124, 138, 155, 158, 169, 185, 191, 209, 260, 277, 285, 317, 342, 349, 362, 385, 414, 435, 469, 477, 559, 581, 621, 647, 765, 813], "ζ = 1": [-27, 87, 89, 104, 117, 131, 147, 159, 163, 180, 235, 238, 272, 272, 279, 311, 319, 320, 384, 403, 427, 437, 474, 478, 572, 619, 630, 656, 727, 805]}, "(0, 0, ζ)": {"ζ = 0": [0, 0, 0, 35, 51, 131, 131, 133, 135, 144, 168, 183, 227, 242, 275, 307, 311, 380, 381, 386, 441, 450, 456, 476, 563, 565, 621, 630, 769, 823], "ζ = 1/24*": [-6, 12, 21, 40, 55, 131, 132, 133, 134, 144, 167, 184, 227, 242, 276, 307, 311, 380, 381, 386, 441, 450, 456, 476, 563, 565, 621, 630, 769, 823], "ζ = 1/4*": [46, 63, 96, 97, 120, 122, 127, 129, 144, 153, 165, 200, 217, 257, 300, 323, 330, 366, 369, 372, 435, 441, 460, 488, 561, 564, 618, 631, 771, 823], "ζ = 1/2": [74, 85, 97, 104, 112, 121, 144, 153, 168, 176, 190, 208, 211, 270, 318, 341, 348, 359, 362, 375, 414, 424, 462, 499, 549, 562, 623, 632, 779, 817]}}, "density_of_states": {"bin_width_cm-1": 50, "percent_of_modes": [1, 10, 13, 12, 7, 7, 8, 9, 7, 7, 0, 6, 8, 0, 1, 3, 3], "percent_imaginary": 0.1}, "mean_frequency_cm-1": null, "zero_point_energy_meV_per_atom": null, "vibrational_entropy_J_per_K_mol_atoms": null, "isochoric_heat_capacity_J_per_K_mol_atoms": null}, "ground_state": {"method": "r²SCAN", "program": "our DFT code", "energy_above_hull_meV_per_atom": 0, "magnetic_order": "none"}, "notes_on_the_results": {"notes": ["There are imaginary modes at 1 of the 6 wavevectors that were calculated. The lowest calculated mode is 27i cm⁻¹ at the zone-boundary point q = (1, 0, 0). It has 63% of its kinetic energy on O and 37% on Sr. O moves furthest. So the crystal would distort at 0 K, unless zero-point motion prevents it. Heat can make such a structure stable, which harmonic phonons can't show. The interpolation between the waves goes down to 43i cm⁻¹, which may be its own error.", "The optical frequencies at Γ are without the shift of the longitudinal modes, which takes none above the highest.", "The sums over the modes don't count as values, since they need every mode to be real. With every imaginary mode taken as a real one of the same size, the sums over the zone give a mean frequency of 333 cm⁻¹, a zero-point energy of 62.0 meV per atom, and at 298 K an entropy of 21.7 and a heat capacity of 19.6 J/(K·mol of atoms). The lowest gap in the spectrum runs from 499 to 549 cm⁻¹.", "The dispersion's lines are in the reciprocal axes of the conventional cell, and run from Γ up to the wave that doubles the primitive cell. A point with * is interpolated, which is least sure for the lowest branches, and can make a real mode imaginary. At ζ = 0 the longitudinal modes have their shift for that direction. A mode with * that lies below the lowest calculated one may be the interpolation's own error. Here the interpolation may well make the lowest modes too soft."]}, "run_times": {"this_property": ["Our DFT code, r²SCAN single point, 23 runs (10 atoms, 128 k-points): 17 to 36 s each on 4 vCPUs (Intel Xeon), summing to 8.7 min.", "Our DFT code, r²SCAN single point, 62 runs (20 atoms, 64 k-points): 5 to 45 s each on 16 vCPUs, summing to 12 min.", "Our DFT code, r²SCAN DFPT permittivity and Born charges with their ground state (10 atoms, 5×5×5 k-mesh, further k-points of its own for the field's response): 11 s on 16 vCPUs (AMD EPYC).", "phonopy, phonon spectrum and thermal properties from given force constants (10 atoms): 5 s on 4 vCPUs (Intel Xeon).", "phonopy, phonon density of states from given force constants (10 atoms): 2 s on 4 vCPUs (Intel Xeon).", "phonopy, phonon dispersion from given force constants (10 atoms): 1 s on 4 vCPUs (Intel Xeon).", "Together these used 3.8 vCPU-hours."]}}